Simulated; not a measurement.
{"material": "amorphous Ge₄₀Ti₂₇Ga₂₅Ta₈ oxide", "family": "optical oxide films and glasses", "design": {"base": "Ge", "second": "Ga", "second_percent": 25, "third": "Ta", "third_percent": 8, "fourth": "Ti", "fourth_percent": 27}, "nominal_atomic_percent": {"Ga": 8.58, "Ge": 13.72, "O": 65.69, "Ta": 2.74, "Ti": 9.26}, "method": "One cell of this glass, which learned potentials quenched from the melt and DFT then relaxed. One cell's values scatter about the glass's. Springs kept the hot anions from pairing. So fast a quench leaves more disorder than a real glass has, and the composition may really crystallise or unmix. VASP then calculated the cells in r²SCAN+rVV10 at one k-point, without spin. A cell counts as relaxed if no force is over 0.15 eV/Å. A learned potential proposes how the ions follow a strain or a field, and directions in which it slides are pinned. That can leave one cell's modulus a fifth too high. The moduli are Voigt's averages, an upper bound. Neighbours are counted within 1.32 times the cation's usual distance to its three nearest anions, and their means are over the cations. The mean bond length averages each kind of bond's median. The formation energy is from the elements' crystals and molecules, whose runs had their own cutoff and k-meshes, with no correction. The electrons' responses are plain r²SCAN's. The spectrum is of independent electrons on a finer mesh, with the empty bands raised by HSE06's shift. Tauc's line is fitted where α is 30,000 to 200,000 per cm, and no gap is given where it ends well below the cells' lowest transitions. The index is at 633 nm, from ε∞ in a finite field, with that spectrum's dispersion.", "check_against_measurements": {"summary": "Against measurements on dense films and bulk glasses of oxides and oxynitrides, this method's mean error, and its root-mean-square error in a change, were: density 1% low and 5% (45 cases); Young's modulus 18% low and 21% (29 cases); index 1% high and 3% (34 cases); dielectric constant κ 3% low and 37% (76 cases); Tauc gap 13% low and 23% (31 cases, and 1 with no value). Over amorphous materials of all sorts, they were 1% high and 2% for 50 bond lengths, and 1% high and 13% for 53 coordination numbers. No formation energy or thermal conductivity was compared.", "properties": {"density": {"bar": "met", "least_change_taken_as_resolved": "12%"}, "Young's modulus": {"bar": "missed, with an error in a change of 21% (23% among films), against a bar of 11% and 64% for predicting no change", "least_change_taken_as_resolved": "26%"}, "refractive index": {"bar": "missed, with an error in a change of 4.1% among films, against a bar of 3.5% and 19% for predicting no change", "least_change_taken_as_resolved": "7%"}, "dielectric constant κ": {"bar": "missed, with an error in a change of 37% (45% among films), against a bar of 15% and 90% for predicting no change", "least_change_taken_as_resolved": "57%"}, "Tauc gap": {"bar": "missed, with an error in a change of 23%, against a bar of 9% and 39% for predicting no change", "least_change_taken_as_resolved": "26%"}, "mean bond length": {"bar": "missed, with an error in a change of 2.7% among films, against a bar of 2% and 22% for predicting no change", "least_change_taken_as_resolved": "4%"}, "mean coordination number": {"bar": "missed, with an error in a change of 13% (15% among films), against a bar of 10% and 69% for predicting no change", "least_change_taken_as_resolved": "17%"}}}, "atoms_in_the_cell": {"Ga": 9, "Ge": 13, "O": 65, "Ta": 3, "Ti": 9}, "density_g_per_cm3": 4.66, "youngs_modulus_gpa": 94.46, "mean_coordination": 4.794, "mean_bond_length_angstrom": 1.866, "formation_energy_ev_per_atom": -2.332, "static_dielectric_constant": 11.347, "refractive_index": 1.945, "tauc_gap_ev": 4.644, "bulk_modulus_gpa": 74.81, "shear_modulus_gpa": 36.625, "electronic_dielectric_constant": 3.653, "hse06_gap_between_levels_at_gamma_ev": 4.208, "failures": [], "structure_from_the_learned_potential": {"cubic_cell_side_angstrom": 10.866, "positions_angstrom": {"Ga": [[1.879, 4.22, 4.855], [4.66, 6.265, 4.01], [9.534, 5.325, 1.487], [0.283, 0.037, 1.981], [3.396, 7.618, 1.373], [3.267, 0.08, 0.75], [9.42, 1.613, 5.492], [8.838, 2.179, 0.811], [6.711, 4.805, 1.498]], "Ge": [[2.818, 9.697, 8.435], [6.028, 8.82, 0.416], [8.422, 7.19, 6.154], [4.778, 3.571, 5.534], [9.813, 1.006, 8.265], [6.616, 1.215, 7.534], [8.219, 7.255, 10.13], [7.569, 7.555, 3.096], [8.567, 4.918, 8.138], [4.069, 3.533, 0.331], [1.297, 5.289, 0.537], [10.512, 3.285, 9.601], [10.859, 9.291, 9.69]], "O": [[4.382, 1.748, 0.939], [2.867, 2.552, 8.556], [5.909, 0.087, 6.45], [1.154, 10.502, 3.586], [9.792, 10.192, 8.651], [5.345, 10.433, 0.459], [8.916, 6.518, 8.723], [9.651, 3.833, 0.192], [1.867, 8.271, 5.419], [3.429, 7.303, 3.202], [9.648, 9.763, 2.205], [5.307, 2.935, 9.977], [3.104, 9.434, 1.82], [8.251, 4.52, 2.652], [7.106, 2.956, 0.889], [2.482, 0.049, 7.195], [7.087, 8.811, 1.815], [8.101, 5.389, 6.525], [0.986, 8.014, 2.623], [8.221, 6.514, 4.523], [6.242, 0.394, 3.49], [10.726, 6.394, 0.491], [1.827, 1.09, 1.419], [0.838, 5.683, 4.95], [1.522, 2.78, 3.809], [6.979, 8.451, 9.839], [4.909, 7.55, 0.413], [7.329, 4.109, 9.006], [2.483, 6.485, 0.344], [4.147, 8.683, 7.93], [9.97, 3.921, 8.037], [3.865, 9.964, 4.471], [10.751, 1.23, 6.687], [2.415, 3.701, 0.922], [9.563, 8.348, 10.518], [4.201, 4.447, 7.016], [7.816, 5.949, 0.393], [6.221, 6.359, 2.903], [6.56, 0.803, 9.219], [4.22, 1.993, 5.123], [7.731, 0.606, 1.09], [10.069, 7.569, 6.435], [1.303, 8.724, 8.665], [8.35, 1.289, 7.139], [5.065, 6.957, 5.659], [1.071, 4.428, 9.745], [1.801, 3.435, 6.55], [5.914, 2.806, 7.194], [1.834, 6.006, 7.52], [7.226, 8.164, 6.912], [0.535, 1.788, 8.966], [9.178, 3.354, 5.066], [5.798, 6.149, 8.314], [0.62, 9.691, 0.416], [3.728, 4.641, 4.47], [8.881, 0.622, 4.127], [3.808, 4.719, 9.571], [0.447, 4.536, 1.996], [9.112, 7.107, 2.29], [4.926, 4.612, 1.387], [9.161, 1.895, 9.718], [6.295, 4.045, 4.781], [3.059, 10.635, 9.848], [7.758, 8.96, 4.152], [10.325, 1.778, 1.858]], "Ta": [[5.459, 4.307, 8.538], [6.176, 1.332, 0.139], [2.314, 9.082, 3.753]], "Ti": [[1.81, 1.721, 7.435], [7.932, 10.465, 3.042], [10.484, 8.184, 1.546], [5.069, 0.363, 4.819], [2.452, 4.44, 8.186], [1.15, 2.716, 2.114], [5.472, 7.62, 7.227], [0.926, 6.94, 6.192], [8.016, 4.553, 4.557]]}}, "structure_relaxed_by_dft": {"cubic_cell_side_angstrom": 10.851, "positions_angstrom": {"Ga": [[1.856, 4.216, 4.854], [4.656, 6.234, 4.009], [9.516, 5.322, 1.484], [0.282, 0.042, 1.986], [3.392, 7.604, 1.375], [3.263, 0.092, 0.755], [9.439, 1.619, 5.463], [8.813, 2.182, 0.816], [6.684, 4.818, 1.508]], "Ge": [[2.818, 9.676, 8.429], [6.02, 8.81, 0.402], [8.411, 7.185, 6.159], [4.773, 3.551, 5.542], [9.821, 1.001, 8.236], [6.62, 1.213, 7.51], [8.201, 7.244, 10.097], [7.557, 7.558, 3.097], [8.558, 4.878, 8.117], [4.05, 3.543, 0.319], [1.294, 5.282, 0.532], [10.505, 3.263, 9.596], [10.847, 9.267, 9.675]], "O": [[4.371, 1.759, 0.947], [2.884, 2.548, 8.553], [5.917, 0.081, 6.421], [1.147, 10.477, 3.597], [9.798, 10.167, 8.616], [5.322, 10.422, 0.443], [8.907, 6.485, 8.703], [9.631, 3.836, 0.192], [1.884, 8.255, 5.435], [3.423, 7.289, 3.209], [9.634, 9.745, 2.205], [5.301, 2.921, 9.964], [3.105, 9.426, 1.828], [8.232, 4.527, 2.658], [7.085, 2.965, 0.894], [2.502, 0.038, 7.176], [7.081, 8.808, 1.802], [8.079, 5.377, 6.512], [0.99, 7.992, 2.623], [8.205, 6.519, 4.522], [6.216, 0.415, 3.456], [10.714, 6.395, 0.476], [1.827, 1.102, 1.429], [0.818, 5.689, 4.941], [1.477, 2.755, 3.834], [6.96, 8.442, 9.797], [4.908, 7.531, 0.406], [7.323, 4.067, 8.999], [2.491, 6.47, 0.333], [4.152, 8.663, 7.943], [9.968, 3.888, 8.016], [3.88, 9.92, 4.468], [10.769, 1.22, 6.661], [2.391, 3.697, 0.92], [9.533, 8.351, 10.503], [4.194, 4.452, 7.017], [7.802, 5.949, 0.391], [6.207, 6.356, 2.894], [6.573, 0.807, 9.199], [4.193, 1.971, 5.135], [7.713, 0.608, 1.1], [10.059, 7.575, 6.441], [1.312, 8.688, 8.655], [8.356, 1.304, 7.114], [5.073, 6.926, 5.664], [1.069, 4.421, 9.722], [1.786, 3.459, 6.57], [5.914, 2.813, 7.168], [1.842, 6.012, 7.513], [7.218, 8.165, 6.92], [0.561, 1.773, 8.946], [9.186, 3.369, 5.05], [5.802, 6.145, 8.314], [0.623, 9.674, 0.42], [3.709, 4.618, 4.471], [8.864, 0.644, 4.093], [3.805, 4.713, 9.572], [0.442, 4.543, 2.01], [9.101, 7.104, 2.291], [4.893, 4.62, 1.397], [9.172, 1.873, 9.715], [6.28, 4.036, 4.763], [3.037, 10.637, 9.832], [7.721, 8.975, 4.151], [10.306, 1.784, 1.858]], "Ta": [[5.457, 4.303, 8.529], [6.156, 1.335, 0.136], [2.316, 9.057, 3.753]], "Ti": [[1.833, 1.71, 7.426], [7.907, 10.465, 3.016], [10.47, 8.17, 1.548], [5.059, 0.357, 4.798], [2.437, 4.443, 8.17], [1.137, 2.722, 2.126], [5.472, 7.61, 7.227], [0.923, 6.937, 6.192], [8.003, 4.553, 4.55]]}}, "run_times": ["melt and quench on the learned potential PET-MAD-S 1.6 (with VASP's single points, to correct its pressure), 6 runs (99 to 102 atoms): 7,697 to 10,318 s each on 4 vCPUs (AMD EPYC).", "r²SCAN+rVV10 relaxation in VASP, 6 runs (99 to 102 atoms): 805 to 11,135 s each on 16 vCPUs (AMD EPYC, Intel Xeon).", "r²SCAN response to a field in VASP, 4 runs (99 to 102 atoms): 2,463 to 4,015 s each on 16 vCPUs (AMD EPYC).", "r²SCAN+rVV10 force constants in VASP, 4 runs (99 to 102 atoms): 1,608 to 2,394 s each on 16 vCPUs (AMD EPYC).", "r²SCAN+rVV10 elastic constants in VASP, 6 runs (99 to 102 atoms): 2,189 to 4,981 s each on 16 vCPUs (AMD EPYC).", "HSE06 levels in VASP, 4 runs (99 to 102 atoms): 371 to 542 s each on 16 vCPUs (AMD EPYC).", "r²SCAN optical spectrum in VASP, 4 runs (99 to 102 atoms): 677 to 1,607 s each on 16 vCPUs (AMD EPYC, Intel Xeon)."]}